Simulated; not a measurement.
{"subject": "Segregation of Ni in place of Si to the Σ5 (210)[001] symmetric tilt boundary of NiSi2 (fluorite)", "series": ["Guests in place of Si at the Σ5 (210)[001] symmetric tilt boundary of NiSi2 (fluorite), in which the guest changes", "Ni in place of Si at the grain boundaries of NiSi2 (fluorite), in which the boundary changes"], "method": "Plane-wave PAW r²SCAN, at a cutoff of 480 eV, with no spin–orbit coupling, zero-point energy or entropy. The periodic cell has 252 sites and one guest for every 1.30 nm² of the boundary, 10.8 Å from its images. Its size is fixed, and its second boundary, whose atoms are held, is 12.9 Å away. The learned potential PET-MAD proposed forms at the boundary from 115 starts. r²SCAN relaxed 8 of those forms, mostly the likeliest to be lowest. The perfect crystal, in a cell of 96 sites, was searched likewise. A guest beside a vacancy wasn't tried, and a large one may lie lower there. Relaxations ran to 0.015 eV/Å, looser than the program's default, on 3 k-points with a Gaussian smearing of 0.25 eV. Each energy is a single point on 19 k-points, at a smearing of 0.15 eV, with a search for lower electronic states, extrapolated to no smearing. In those the program solves a few k-points and interpolates to the rest, which isn't its default, and the search's trials take a coarser mesh. The other cells' meshes are about as dense. The other methods are such single points on r²SCAN's lowest structures, scaled to their own volume of NiSi2: PBEsol (360 eV, lengths × 1.0007) and RPBE (360 eV, lengths × 1.0174). Neighbours are an element's atoms up to 1.25 times as far as its nearest. A segregation energy is a form's energy less that of the guest's lowest form in the perfect crystal, so a negative one means that the boundary binds it. Whether the guest would dissolve or precipitate isn't tested.", "known_errors": "In our tests on 6 cases in conducting compounds, twice the area moved the lowest segregation energy by 0.03 eV on average (3% of the mean size, and at most 0.05 eV), and the change in the work of separation by 0.02 eV on average (2% of the mean size, and at most 0.03 eV). Harder searches on other potentials found a form over 0.05 eV lower, in the bulk or at the boundary, in 1 of 20 random cases, and on the faces in 1 of 20. The wider cells were of NiAl, RuAl and TiN, the searches were in those, ZrN and TaN, and neither had a silicide or an antisite. ", "lab_check": "Too few measurements could be compared to pass or fail our segregation energies in conducting compounds. Against the only one, a loosely measured free energy in NiAl, r²SCAN bound the guest too strongly, by 438% of the measured size.", "clean_boundary": {"method": "r²SCAN", "crystal": "fluorite", "sigma": 5, "disorientation_deg": 36.87, "energy_J_m2": 0.953, "excess_volume_A": 0.22, "roomiest_hole_radius_A": 2.45, "roomiest_hole_radius_in_the_bulk_A": 2.33, "repeat_in_coincidence_cells": 2, "found_by": "A search of 6,243 trials on interatomic potentials, ranked by the learned PET-MAD, varied the grains' slide, the boundary's number of atoms and its repeat, at the crystal's composition. r²SCAN relaxed the lowest candidates, and this is the lowest of those that ended soundly, or the simplest that ties with it. Another form lies within 3% of its energy."}, "in_the_perfect_crystal": [{"form": "in place of Si", "r²SCAN": {"site_without_the_guest": {"neighbours": "4 Ni at a mean 2.33 Å and 6 Si at a mean 2.69 Å", "Voronoi_volume_A3": 14.0}, "guest_to_neighbours_A": {"Ni": [2.49, 2.49, 2.5, 2.5], "Si": [2.53, 2.54, 2.54, 2.54, 2.54, 2.54]}, "guest_Voronoi_volume_A3": 13.4, "largest_move_of_the_host_A": 0.16, "guest_Bader_charge_e": -0.08}}], "at_the_boundary": [{"form": "in place of Si, 0.2 Å from the plane", "such_places_per_nm2": 1.54, "r²SCAN": {"site_without_the_guest": {"neighbours": "3 Ni at a mean 2.33 Å and 6 Si at a mean 2.62 Å", "Voronoi_volume_A3": 14.2}, "guest_to_neighbours_A": {"Si": [2.34, 2.37, 2.39, 2.41, 2.49], "Ni": [2.47, 2.5, 2.5]}, "guest_Voronoi_volume_A3": 13.3, "largest_move_of_the_host_A": 0.22, "guest_Bader_charge_e": -0.24, "segregation_energy_eV": -0.21}}, {"form": "in place of Si, 2.4 Å from the plane", "such_places_per_nm2": 1.54, "r²SCAN": {"site_without_the_guest": {"neighbours": "4 Ni at a mean 2.38 Å and 6 Si at a mean 2.68 Å", "Voronoi_volume_A3": 14.1}, "guest_to_neighbours_A": {"Si": [2.3, 2.34, 2.38, 2.6, 2.7, 2.75], "Ni": [2.49, 2.53, 2.56, 2.73]}, "guest_Voronoi_volume_A3": 13.2, "largest_move_of_the_host_A": 0.33, "guest_Bader_charge_e": -0.21, "segregation_energy_eV": -0.1}}, {"form": "in place of Si, 2.3 Å from the plane", "such_places_per_nm2": 1.54, "r²SCAN": {"site_without_the_guest": {"neighbours": "4 Ni at a mean 2.41 Å and 6 Si at a mean 2.68 Å", "Voronoi_volume_A3": 14.3}, "guest_to_neighbours_A": {"Si": [2.33, 2.37, 2.37, 2.66, 2.7, 2.75], "Ni": [2.49, 2.56, 2.58, 2.71]}, "guest_Voronoi_volume_A3": 13.5, "largest_move_of_the_host_A": 0.2, "guest_Bader_charge_e": -0.18, "segregation_energy_eV": -0.03}}, {"form": "in place of Si, on the plane", "such_places_per_nm2": 1.54, "r²SCAN": {"site_without_the_guest": {"neighbours": "3 Ni at a mean 2.32 Å and 6 Si at a mean 2.63 Å", "Voronoi_volume_A3": 14.2}, "guest_to_neighbours_A": {"Si": [2.33, 2.35, 2.38, 2.41, 2.44], "Ni": [2.46, 2.51, 2.52]}, "guest_Voronoi_volume_A3": 13.1, "largest_move_of_the_host_A": 0.23, "guest_Bader_charge_e": -0.28, "segregation_energy_eV": 0.08}}, {"form": "in place of Si, 2.0 Å from the plane", "such_places_per_nm2": 1.54, "r²SCAN": {"site_without_the_guest": {"neighbours": "4 Ni at a mean 2.37 Å and 6 Si at a mean 2.67 Å", "Voronoi_volume_A3": 13.9}, "guest_to_neighbours_A": {"Si": [2.29, 2.33, 2.38, 2.57, 2.72], "Ni": [2.48, 2.55, 2.59, 2.63]}, "guest_Voronoi_volume_A3": 13.2, "largest_move_of_the_host_A": 0.29, "guest_Bader_charge_e": -0.21, "segregation_energy_eV": 0.15}}, {"form": "in place of Si, 1.9 Å from the plane", "such_places_per_nm2": 1.54, "r²SCAN": {"site_without_the_guest": {"neighbours": "4 Ni at a mean 2.41 Å and 6 Si at a mean 2.69 Å", "Voronoi_volume_A3": 14.2}, "guest_to_neighbours_A": {"Si": [2.23, 2.26, 2.55, 2.69], "Ni": [2.5, 2.5, 2.59, 2.68]}, "guest_Voronoi_volume_A3": 13.7, "largest_move_of_the_host_A": 0.19, "guest_Bader_charge_e": -0.23, "segregation_energy_eV": 0.21}}, {"form": "in place of Si, 3.3 Å from the plane (the tightest site)", "such_places_per_nm2": 1.54, "r²SCAN": {"site_without_the_guest": {"neighbours": "4 Ni at a mean 2.31 Å and 6 Si at a mean 2.69 Å", "Voronoi_volume_A3": 13.8}, "guest_to_neighbours_A": {"Si": [2.4, 2.42, 2.49, 2.56, 2.61, 2.84], "Ni": [2.44, 2.46, 2.46, 2.53]}, "guest_Voronoi_volume_A3": 13.3, "largest_move_of_the_host_A": 0.21, "guest_Bader_charge_e": -0.1, "segregation_energy_eV": 0.71}}], "lowest_form": {"segregation_energy_eV": {"r²SCAN": -0.21, "PBEsol": -0.25, "RPBE": -0.35}, "agreement": "The methods agree on the sign. In r²SCAN, PBEsol and RPBE the boundary binds the guest. They span 0.14 eV, or 40% of the largest."}, "cohesion": {"method": "The cell is parted at the weakest cut that was found for the clean boundary (others may be as weak) by 13 Å of vacuum, with a dipole correction, and relaxed. The change in the work of separation is the guest's energy on the faces less that in its lowest form at the boundary (Rice and Wang's measure), so a positive one strengthens it and a negative one embrittles it. This is ideal brittle parting, with no plasticity, and it matters only as far as the guest gathers there. r²SCAN relaxed 7 of the potential's forms on the faces.", "lab_check": "Too few measurements could be compared to pass or fail our changes to cohesion in conducting compounds. r²SCAN had the right sign for 0 of 2 guests that mechanical tests find to strengthen NiAl's boundaries, or for 2 of 2 with the guest left where the cut finds it. No other compound was checked.", "with_the_guest_in_its_lowest_form_on_or_just_under_either_face": {"form": "1.8 Å beneath the outermost plane of a face that ends in Si, with one Si site left empty 2.1 Å away", "r²SCAN": {"site_without_the_guest": {"neighbours": "2 Ni at a mean 2.29 Å and 2 Si at a mean 2.42 Å"}, "guest_off_that_site_A": 2.06, "guest_to_neighbours_A": {"Si": [2.28, 2.32, 2.36, 2.37, 2.39, 2.4], "Ni": [2.56, 2.61, 2.67, 2.74, 2.89]}, "guest_Voronoi_volume_A3": 14.4, "largest_move_of_the_host_A": 0.24, "guest_Bader_charge_e": -0.3, "change_in_work_function_eV": 0.04, "segregation_energy_eV": 0.78}, "change_in_work_of_separation_eV_per_guest": {"r²SCAN": 0.99, "PBEsol": 0.78, "RPBE": 0.71}, "at_this_coverage": {"r²SCAN": {"J_m2": 0.12, "percent_of_the_clean_work": 5.7}}, "agreement": "The methods agree on the sign. In r²SCAN, PBEsol and RPBE it raises the work of separation of the boundary. They span 0.28 eV, or 28% of the largest."}, "with_the_guest_left_where_that_cut_finds_it": {"form": "1.8 Å beneath the outermost plane of a face that ends in Si, though open to the vacuum, with one Si site left empty on the other face", "r²SCAN": {"site_without_the_guest": {"neighbours": "2 Ni at a mean 2.30 Å and 3 Si at a mean 2.51 Å"}, "guest_to_neighbours_A": {"Si": [2.28, 2.3, 2.34, 2.35, 2.38, 2.43], "Ni": [2.52, 2.53, 2.61, 2.69]}, "largest_move_of_the_host_A": 0.27, "guest_Bader_charge_e": -0.32, "change_in_work_function_eV": -0.03, "segregation_energy_eV": 0.97}, "change_in_work_of_separation_eV_per_guest": {"r²SCAN": 1.18, "PBEsol": 0.95, "RPBE": 0.91}, "at_this_coverage": {"r²SCAN": {"J_m2": 0.15, "percent_of_the_clean_work": 6.8}}, "agreement": "The methods agree on the sign. In r²SCAN, PBEsol and RPBE it raises the work of this parting, which isn't the easiest. They span 0.27 eV, or 23% of the largest."}}, "structure": {"about": "The lowest form at the boundary, relaxed in r²SCAN, in Å, from the guest outwards. The boundary is normal to z.", "cell": [[10.772, 0.0, 0.0], [5.386, 12.044, 0.0], [0.0, 0.0, 25.739]], "atoms": "Ni 0.00 0.00 0.00; Si 2.34 0.02 0.05; Si -0.13 2.07 1.14; Si -0.18 -1.33 1.97; Si -0.35 2.05 -1.21; Ni -1.60 0.27 -1.87; Si -0.16 -1.52 -1.96; Ni 1.31 -2.13 0.10; Ni -1.71 0.42 1.78; Si -2.93 -0.07 -0.10; Ni 2.41 2.17 1.12; Si 2.35 -1.53 -2.14; Si 2.59 2.21 -1.14; Si 2.44 -1.48 2.19; Si -0.26 0.91 -3.54; Si -0.34 0.97 3.53; Si -2.84 2.31 1.05; Si -0.09 -3.71 1.05; Si -2.99 -1.44 2.12; Si -2.97 -1.58 -2.15; Ni 1.10 2.74 -2.86; Ni -1.41 3.88 0.09; Ni 3.71 0.24 -1.82; Ni 1.05 -0.83 3.95; Ni 0.99 2.78 2.99; Ni 1.09 -0.90 -4.01; Ni 3.89 0.24 1.76; Si 2.44 1.01 3.37; Si 2.44 0.95 -3.52; Si -1.68 -4.07 -0.70; Ni -1.61 -3.20 2.78; Ni -1.56 -3.29 -2.79; Si 2.27 -3.83 -1.24; Si -2.95 0.94 -3.48; Si -3.02 1.02 3.48; Ni -4.31 -1.97 -0.13; Si 2.68 -3.83 1.08; Si -4.35 1.92 -0.73; Si -0.34 4.44 -2.13; Si -0.27 4.53 2.18; Si -3.24 -3.73 1.09; Si 5.17 -0.06 -0.09; Si -0.31 -2.58 4.59; Si -0.26 -2.69 -4.57; Si 2.46 4.36 2.06; Si 4.84 2.28 1.07; Ni 3.76 4.04 -0.12; Si 2.48 4.52 -2.19; Si -2.86 4.37 -2.12; Si -0.24 3.34 -4.65; Ni 3.71 -3.25 3.01; Ni 3.79 -3.29 -2.85; Ni -1.60 1.56 -5.34; Si -0.30 -0.20 5.78; Ni -1.69 1.63 5.31; Si -0.31 3.42 4.69; Si -2.91 4.55 2.14; Si -0.25 -0.28 -5.81; Si 2.38 -2.59 4.68; Si 2.45 -2.67 -4.64; Ni -4.31 -0.87 3.96; Ni -4.30 -0.90 -4.02; Ni 1.14 -5.65 1.69; Si -2.91 -2.68 -4.57; Si -2.94 -2.61 4.61; Si -0.27 -5.01 3.41; Si -0.22 -5.08 -3.42; Si -5.59 -1.64 2.08; Ni 1.20 -5.80 -1.81; Si -5.60 -1.50 -2.20; Si 2.44 3.37 -4.64; Si 2.40 -0.17 5.76; Si 5.12 0.96 -3.45; Si 2.41 3.43 4.65; Si 5.13 0.98 3.48; Si 2.45 -0.25 -5.80; Si -2.96 3.32 -4.62; Si 2.46 5.97 -0.09; Si -3.01 3.42 4.62; Si -2.96 -0.26 -5.81; Si -3.00 -0.22 5.79; Si 2.39 -5.04 3.52; Ni 3.77 1.63 5.27; Ni -1.59 5.10 -4.03; Si 2.46 -5.12 -3.54; Ni 3.79 1.60 -5.31; Ni -1.64 5.18 3.97; Si -2.95 -5.04 -3.42; Si -2.94 -5.02 3.47; Si -5.50 -3.80 -1.13; Ni -5.61 -3.81 1.14; Ni -1.61 -2.07 -6.40; Ni -1.64 -1.98 6.42; Ni 1.01 -4.39 5.28; Ni 1.11 -4.46 -5.31; Si 5.11 4.44 -2.15; Si 5.07 4.59 2.08; Ni -4.20 -5.79 1.77; Si -0.29 2.28 7.04; Si -0.24 2.19 -7.08; Ni -4.40 -5.79 -1.82; Ni 3.78 5.18 3.92; Ni 3.79 5.15 -3.99; Ni 6.42 2.83 2.81; Ni 6.49 2.72 -2.83; Ni 1.05 0.44 7.54; Ni 1.10 3.98 -6.44; Si 5.15 3.35 -4.59; Ni 1.14 0.37 -7.57; Si 5.11 3.42 4.62; Ni 1.07 4.07 6.46; Si 5.11 -0.21 5.78; Ni 3.75 -1.95 6.46; Ni 3.78 -2.04 -6.44; Si 5.13 -0.24 -5.80; Si -5.65 -2.66 -4.65; Si -5.67 -2.60 4.67; Si 2.42 2.26 7.06; Si 2.45 2.21 -7.08; Si 5.09 5.99 -0.11; Si -2.96 2.18 -7.09; Si -0.30 -3.76 7.04; Si -3.00 2.26 7.06; Si -0.26 -3.84 -7.07; Ni -4.30 -4.39 5.27; Ni -4.28 -4.43 -5.30; Si -0.23 5.77 -5.80; Si -0.28 5.84 5.77; Si -5.72 -5.96 0.06; Si -5.63 -5.02 3.38; Si -0.23 -1.43 -8.17; Si 2.39 -3.75 7.03; Si -0.30 -1.35 8.21; Si -5.65 -5.08 -3.52; Si 2.45 -3.83 -7.07; Si 2.45 5.78 -5.79; Si 2.43 5.82 5.77; Si -2.99 -3.78 7.08; Si -2.97 -3.81 -7.09; Si 2.41 -1.31 8.26; Si 2.46 -1.42 -8.25; Ni -4.34 0.41 7.56; Ni -4.32 0.37 -7.60; Si -2.96 -1.43 -8.20; Si -2.97 -1.37 8.22; Si 5.09 2.24 7.07; Si 5.11 2.21 -7.10; Si -0.30 1.09 9.33; Si -0.24 1.01 -9.34; Ni 1.06 -3.11 8.82; Ni -1.63 2.92 8.82; Si -0.23 4.60 -8.24; Ni -1.60 2.84 -8.89; Ni 1.10 -3.19 -8.88; Si -0.27 4.71 8.25; Ni -1.64 -5.61 7.56; Ni -1.63 -5.64 -7.59; Si 5.08 5.81 5.78; Si 5.12 5.77 -5.80; Si 2.41 4.62 -8.25; Si 2.38 1.08 9.42; Si 2.41 1.00 -9.43; Si -5.66 -3.76 7.06; Si -5.63 -3.81 -7.07; Si 2.38 4.69 8.28; Si -2.93 4.60 -8.18; Si -2.96 1.05 9.34; Si -2.99 4.68 8.21; Ni 6.46 3.96 -6.41; Si 8.00 5.90 -0.05; Ni 6.43 4.05 6.43; Si -2.98 0.99 -9.49; Ni -1.54 -0.79 -9.86; Ni 3.75 2.90 8.87; Ni 3.73 2.86 -8.94; Si -5.68 -1.40 -8.25; Si -5.70 -1.34 8.28; Ni -1.63 -0.74 10.03; Ni -4.33 -3.12 8.87; Ni -4.35 -3.16 -8.93; Si -0.27 -4.97 9.34; Si 5.11 4.60 -8.20; Si 5.08 1.02 -9.39; Si -0.29 -5.03 -9.48; Si 5.10 4.66 8.23; Ni 3.73 -0.70 10.06; Si 5.11 1.04 9.43; Ni 3.77 -0.80 -10.07; Si 2.39 -4.93 9.33; Si 2.45 -5.01 -9.34; Si -0.28 -2.56 -10.65; Si -0.19 -2.50 10.70; Si -2.99 -5.00 -9.39; Si -2.96 -4.98 9.42; Ni 0.97 1.77 11.06; Si 2.33 -2.39 10.73; Si 2.37 -2.56 -10.72; Si -0.33 3.47 -10.72; Si 7.78 5.83 5.79; Si 7.83 5.74 -5.82; Ni 1.02 1.62 -11.17; Si -0.36 3.64 10.73; Si -3.02 -2.53 10.68; Ni 1.08 5.23 -10.07; Ni 1.03 5.32 10.05; Si -3.02 -2.39 -10.79; Si 2.43 3.59 10.72; Si 2.44 3.44 -10.77; Si -2.98 3.47 -10.66; Si -2.88 3.53 10.70; Si -0.08 -0.21 11.64; Ni -7.03 -5.58 7.53; Ni -6.94 -5.65 -7.57; Si -0.54 -0.19 -11.79; Ni -1.53 -4.27 11.04; Ni -4.22 1.75 11.04; Ni -1.74 -4.27 -11.09; Si 2.27 -0.28 -11.82; Ni -4.43 1.75 -11.09; Si -5.70 -4.94 9.42; Si -5.66 -5.02 -9.43; Ni -3.00 -0.22 -11.72; Si -3.13 -0.24 11.75; Si 5.06 3.49 10.68; Si -5.65 -2.43 10.72; Si -5.64 -2.58 -10.77; Si 5.06 3.63 -10.79; Si 3.84 0.06 12.16; Ni 0.92 -1.95 -12.67; Ni 6.53 5.23 -9.86; Si -5.38 -0.29 -11.78; Si -0.44 2.11 12.82; Ni 6.45 5.28 10.03; Si -0.42 5.74 -11.82; Si 2.45 2.04 12.76; Si -2.90 1.92 -12.80; Si -2.78 5.81 11.64; Si 2.70 5.73 -11.78; Ni -1.77 4.07 -12.67; Si -0.21 -4.10 -12.80; Si 2.26 -3.91 12.82; Ni -4.31 -2.06 12.75; Si -2.99 -3.97 12.78; Ni -7.11 -4.26 11.06; Ni 3.77 3.96 12.75; Si 5.09 2.05 12.78; Ni -7.06 -4.40 -11.17; Si 4.95 5.79 11.75; Ni 5.08 5.80 -11.72; Si -4.24 -5.97 12.16; Si -5.63 -3.98 12.76; Si 7.54 5.83 -11.79"}, "run_times": ["relaxations with the learned potential PET-MAD, which propose the guest's sites, 3 runs (96 to 252 atoms): 65 to 1,165 s each on 16 vCPUs (AMD EPYC, Intel Xeon).", "r²SCAN relaxation, 2 runs (96 atoms): 52 to 118 s each on 8 vCPUs (AMD EPYC).", "r²SCAN single point, with a search for lower electronic states, in the DFT code (96 atoms): 416 s on 8 vCPUs (AMD EPYC).", "r²SCAN single point, with a search for lower electronic states, in the DFT code, 11 runs (96 to 252 atoms): 21 to 87 s each on one H200.", "PBEsol stresses of the perfect crystal, for its lattice, in the DFT code (3 atoms): 6 s on 16 vCPUs (AMD EPYC).", "PBEsol single point, with a search for lower electronic states, in the DFT code, 2 runs (96 atoms): 155 to 210 s each on 8 vCPUs (AMD EPYC).", "RPBE stresses of the perfect crystal, for its lattice, in the DFT code (3 atoms): 6 s on 16 vCPUs (AMD EPYC).", "RPBE single point, with a search for lower electronic states, in the DFT code, 2 runs (96 atoms): 207 to 210 s each on 8 vCPUs (AMD EPYC).", "r²SCAN relaxation, 18 runs (252 atoms): 15 to 35 s each on one H200.", "r²SCAN relaxation, 5 runs (252 atoms): 18 to 31 s each on one H100.", "r²SCAN single point, with a search for lower electronic states, in the DFT code (252 atoms): 49 s on one H100.", "PBEsol single point, with a search for lower electronic states, in the DFT code, 5 runs (252 atoms): 28 to 41 s each on one H200.", "RPBE single point, with a search for lower electronic states, in the DFT code, 4 runs (252 atoms): 27 to 44 s each on one H200.", "RPBE single point, with a search for lower electronic states, in the DFT code (252 atoms): 31 s on one H100."]}